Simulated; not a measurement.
{"formula": "TbMnO3", "space_group": "Pnma", "property": "the optical frequencies, with the atoms that move in each", "method": {"name": "lattice dynamics at Γ, starting from the crystal as relaxed in vdW-DF3-opt2", "program": "VASP 6.6.1", "run_in": "vdW-DF3-opt2", "as_run": ["VASP calculated the vibrations at Γ from displacements in vdW-DF3-opt2, for the relaxed crystal, in its magnetic order and averaged over that order's domains."], "in_general": "The harmonic frequencies at the zone centre of the primitive cell are calculated in the ground state's own method and magnetic order, for a metal or an insulator. They leave out the longitudinal shift, anharmonicity and the rest of the zone, so they can't show that a crystal is stable. Against 15 or more crystals' measurements, r²SCAN's and HSE06's highest frequency was typically 2 or 3% off, more if soft. Our DFT code gives the force constants, or VASP the forces on displaced atoms, from which our own scripts take them. The scripts impose the crystal's symmetry and the acoustic sum rule, and find the modes.", "caveats": ["Our PAW files hold the 4f electrons of Tb in the core, as those of a trivalent ion, so its 4f moments and levels are left out unless a method treats that shell by name."]}, "notes": ["VASP calculated the vibrations at Γ from displacements in vdW-DF3-opt2, for the relaxed crystal, in its magnetic order and averaged over that order's domains."], "values": {"lowest_optical_vibration_at_Γ_in_cm⁻¹": 82, "highest_vibration_at_Γ_without_the_longitudinal_shift_in_cm⁻¹": 629}, "structure": {"cell": {"a": 5.852, "b": 7.34, "c": 5.235}, "sites": [["Tb", "4c", 0.0864, 0.25, 0.4797], ["Mn", "4a", 0, 0, 0], ["O", "4c", 0.4678, 0.25, 0.608], ["O", "8d", 0.1749, 0.552, 0.7003]], "relaxed_in": "vdW-DF3-opt2", "starting_structure": "a measured one from the Crystallography Open Database"}, "notes_on_the_results": {"notes": ["Optical vibrations at Γ in cm⁻¹, each with the element that has the largest share of its kinetic energy: 82 (82% Tb), 94 (76% Tb), 111 (98% Tb), 113 (72% Tb), 113 (97% Tb), 138 (99% Tb), 139 (96% Tb), 158 (94% Tb), 165 (99% Tb), 166 (64% Mn), 170 (61% Mn), 182 (38% Mn), 184 (55% Mn), 191 (77% Mn), 199 (59% Mn), 215 (67% Mn), 249 (67% Mn), 252 (48% Mn), 264 (66% Mn), 276 (51% O), 283 (97% O), 283 (99% O), 300 (58% O), 305 (99% O), 313 (99% O), 315 (74% O), 317 (95% O), 320 (83% O), 325 (60% O), 327 (99% O), 328 (99% O), 348 (53% O), 348 (97% O), 367 (97% O), 377 (77% O), 379 (77% Mn), 384 (100% O), 389 (87% O), 431 (100% O), 445 (99% O), 455 (100% O), 455 (100% O), 457 (86% O), 489 (78% O), 495 (87% O), 497 (100% O), 503 (99% O), 509 (71% O), 509 (78% O), 511 (98% O), 538 (77% O), 547 (80% O), 549 (100% O), 571 (87% O), 577 (100% O), 580 (88% O), 629 (99% O). In a polar crystal these are the transverse frequencies.", "Each element's frequency in cm⁻¹, if one of its atoms moved in every primitive cell, all in step, with the other atoms held, as a root mean square over sites and directions: Tb 146, Mn 300 and O 422. The root mean square of all the frequencies at Γ, with the three acoustic ones as zero, is 359 cm⁻¹."]}, "run_times": {"this_calculation": ["VASP, vdW-DF3-opt2 forces in one displaced cell for Γ phonons, 34 runs (40 atoms, 96 k-points, spin-polarised): 37 min to 1.9 h each on 16 vCPUs, summing to 34 h."]}}